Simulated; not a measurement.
{"formula": "TlSnVI6", "space_group": "P312", "property": "altermagnetism and spin splitting", "method": {"name": "r²SCAN+U+rVV10 (U = 1 eV on V)", "program": "dft", "known_error": "Its classing of a given order agreed with a second analysis for all 137 antiferromagnets in our tests, so it is as sure as the calculated order and structure."}, "notes": ["In the calculated order, spins are opposed in all of the V–V pairs at 7.33 Å and in none at 7.55 Å. The real crystal's pattern can be another.", "The values leave out spin–orbit coupling.", "The remaining notes are on the crystal's structure and ground state.", "In our tests on five chlorides and bromides, the gap in r²SCAN with a U was up to 1.5 eV too narrow.", "r²SCAN+U+rVV10 can choose the wrong magnetic order, or give one to a crystal that really has none."], "caution": "The crystal's structure or ground state is in some doubt; see the notes after the results.", "structure": {"cell": {"a": 7.551, "c": 7.332}, "sites": [["Tl", "1a", 0, 0, 0], ["Sn", "1d", "1/3", "2/3", 0.5], ["V", "1f", "2/3", "1/3", 0.5], ["I", "6l", 0.3743, 0.0186, 0.728]], "relaxed_in": "r²SCAN+U+rVV10 (U = 1 eV on V)", "starting_structure": "a calculated one from the Alexandria database"}, "values": {"is_altermagnet": false, "largest_spin_moment_within_a_sphere_μB": 2.55}, "ground_state": {"method": "r²SCAN+U+rVV10", "program": "dft", "energy_above_hull_meV_per_atom": 50, "magnetic_order": "antiferromagnetic"}, "notes_on_the_results": {"notes": ["It isn't an altermagnet, since a translation takes one spin's atoms to the other's, which makes the two spins' bands the same at every k-point. None of the orders that were searched is one.", "The remaining notes are on the crystal's structure and ground state.", "The ground state's band edges weren't searched for again with spin–orbit coupling, so its gap with that may be too wide."]}}